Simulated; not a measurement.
{"formula": "YCuSnTe2Se", "space_group": "Cmcm", "property": "Mössbauer parameters", "of": {"nucleus": "119Sn"}, "method": {"name": "r²SCAN+rVV10", "program": "dft", "known_error": "In our tests its isomer shifts missed 27 measured ones by 0.12 mm/s on average, and its splittings were typically a quarter off, and too large for tin(II)."}, "notes": ["The parameters are for atoms at rest. Velocities are for the γ ray of 23.87 keV. The splitting has the sign of eQVzz, for the excited level's tabulated quadrupole moment Q of −132 mb (Stone, IAEA, INDC(NDS)-0833, 2021).", "The isomer shift is against CaSnO₃ or SnO₂, from the density at the nucleus by a straight line that is fitted to the measured shifts of 27 sites. How well it ranks similar crystals hasn't been tested.", "Spin–orbit coupling is left out, which can move the gradients at and beside Sn and Te. In our tests it moved some heavy elements' by next to nothing, and Bi's in Bi₂Se₃ by over half.", "Where the asymmetry is near 1, the signs and Vzz's axis say little.", "The remaining notes are on the crystal's structure and ground state.", "r²SCAN+rVV10 puts Cu's and Ag's filled d levels too high, so such a compound's gap is typically 0.6 to 1.1 eV too narrow, and can close.", "With spin–orbit coupling a gap in r²SCAN+rVV10 is usually too narrow, so it needn't be nearer the real one than the gap without."], "values": {"sites": {"Sn": {"isomer_shift_mm_per_s": 3.79, "quadrupole_splitting_mm_per_s": 0.38, "Vzz_1e21_V_per_m2": -4.03, "asymmetry": 0.91, "Vzz_axis": "along a"}}}, "structure": {"cell": {"a": 4.182, "b": 14.206, "c": 10.54}, "sites": [["Y", "4a", 0, 0, 0], ["Cu", "4c", 0, 0.4765, 0.25], ["Sn", "4c", 0, 0.7398, 0.25], ["Te", "8f", 0, 0.3514, 0.067], ["Se", "4c", 0, 0.0752, 0.25]], "relaxed_in": "r²SCAN+rVV10", "starting_structure": "a calculated one from the Open Quantum Materials Database"}, "ground_state": {"method": "r²SCAN+rVV10", "program": "dft", "energy_above_hull_meV_per_atom": 91, "magnetic_order": "none"}, "notes_on_the_results": {"notes": ["By Löwdin's projections, Sn's valence shell holds 1.94 s and 1.68 p electrons, of which the p orbital along the axis of Vzz holds 0.58 electrons, and the two across it 0.55 each on average. These counts move charge from anions to cations, so they compare only between sites with like neighbours, and to about 0.03 electron. In our tests an imbalance of under 0.2 electron followed the gradient poorly. In a few test crystals an s electron was worth about +3.6 mm/s of shift, and a p electron −0.4."]}, "run_times": {"this_property": ["r²SCAN+rVV10 single point with electric field gradients (12 atoms, 144 k-points): 39 s on 4 vCPUs (AMD EPYC).", "r²SCAN+rVV10 single point (12 atoms, 144 k-points): 38 s on 4 vCPUs (AMD EPYC).", "Together these used 5.1 vCPU-minutes."]}}